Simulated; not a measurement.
{"formula": "RbTlSnBr4", "space_group": "I4mm", "property": "relaxed structure and formation energy", "method": {"name": "r²SCAN+rVV10", "program": "our DFT code"}, "notes": ["A learned potential took the relaxation's first steps, and DFT finished it. No distortion of lower symmetry was looked for, except any that an order of spins or orbitals brings, so the crystal may be unstable against one.", "The values with spin–orbit coupling rest on a further run, with no atom moved. All the others leave it out. In our tests on six compounds, our DFT code and VASP differed by 0.01 eV per atom on average in the coupling's effect on the formation energy.", "The hull is built from a list of measured and predicted phases of these elements, in the same method. Most of those were relaxed by a learned potential and then loosely by DFT, which in a few left the potential's cell as it was.", "Without spin–orbit coupling, which lowers free atoms of Tl, Pb, Bi and Po, the cohesive energy is too high.", "A label such as Br1 counts that element's sites, in the structure's order.", "The formation energy is relative to bcc Rb, hcp Tl, grey Sn and solid Br₂.", "Our list of phases has no other structure of this formula, so none was compared.", "Without spin–orbit coupling, the gap in r²SCAN+rVV10 of a halide of Tl or Pb is typically about 10% too narrow.", "With spin–orbit coupling a gap in r²SCAN+rVV10 is usually too narrow, so it needn't be nearer the real one than the gap without."], "values": {"formation_energy_eV_per_atom": -1.137, "energy_above_hull_meV_per_atom": 91, "cohesive_energy_eV_per_atom": 2.93, "band_gap_eV": 1.22, "gap_is_direct": true, "least_direct_gap_eV": 1.22, "density_g_per_cm3": 4.43, "volume_Å3_per_atom": 38.98, "magnetic_order": "none", "formation_energy_with_spin_orbit_eV_per_atom": -1.106, "band_gap_with_spin_orbit_eV": 1.03, "least_direct_gap_with_spin_orbit_eV": 1.03, "dimensions_of_bonding": 3, "is_polar": true, "nearest_neighbours_Å": {"Sn–Br": 2.8, "Tl–Br": 3.01, "Rb–Br": 3.3}, "neighbours": {"Rb": "9 Br (1 at 3.30, 4 at 3.63 and 4 at 4.11 Å)", "Tl": "1 Br at 3.01 Å [4 more Br at 3.68 Å]", "Sn": "6 Br (1 at 2.80, 4 at 2.85 and 1 at 3.06 Å) [SnBr₆ octahedron]", "Br1": "1 Tl at 3.01 Å, 1 Sn at 3.06 Å (Tl–Br–Sn 180°) and 4 Rb at 4.11 Å", "Br2": "1 Sn at 2.80 Å and 1 Rb at 3.30 Å", "Br3": "2 Sn at 2.85 Å (179° apart) and 2 Rb at 3.63 Å"}, "lowest_mixture_of_other_formulas": [{"formula": "Rb3Sn2Br7", "space_group": "P2_1/c", "share_of_atoms": 0.571, "formation_energy_eV_per_atom": -1.453, "structure_is_by_analogy": true}, {"formula": "Tl3SnBr5", "space_group": "P2_12_12_1", "share_of_atoms": 0.429, "formation_energy_eV_per_atom": -0.927, "structure_is_by_analogy": true}], "energy_above_that_mixture_meV_per_atom": 91}, "structure": {"cell": {"a": 5.709, "c": 16.744}, "sites": [["Rb", "2a", 0, 0, 0], ["Tl", "2a", 0, 0, 0.2727], ["Sn", "2a", 0, 0, 0.6356], ["Br", "2a", 0, 0, 0.4526], ["Br", "2a", 0, 0, 0.803], ["Br", "4b", 0, 0.5, 0.1344]], "relaxed_in": "r²SCAN+rVV10", "before_relaxation": {"source": "a calculated one from the Alexandria database", "space_group": "I4mm", "cell": {"a": 5.848, "c": 17.079}, "sites": [["Rb", "2a", 0, 0, 0], ["Tl", "2a", 0, 0, 0.2776], ["Sn", "2a", 0, 0, 0.6369], ["Br", "2a", 0, 0, 0.455], ["Br", "2a", 0, 0, 0.8029], ["Br", "4b", 0, 0.5, 0.1343]]}}, "notes_on_the_results": {"notes": ["Through its 6 Br, Sn shares corners with 4 Sn (Sn–Br–Sn 179°). That count leaves out Rb and Tl.", "No moments survive from a start with parallel spins.", "The band gap is direct, at the zone-boundary point k = (0.5, 0.5, 0). The valence bands are as high at the zone-boundary point k = (0.5, 0.5, 0.5), to within 0.01 eV. Here k is in the reciprocal axes of the conventional cell."], "on_the_method": {"known_error": "On compounds with a large volume per atom in our tests, it missed measured formation enthalpies by 0.06 eV per atom and volumes by 1.7% on average. Its competing phases and elements may have used any of our builds. Put on one zero, their energies agreed within 0.13 meV per atom in nine of ten, but about one magnetic run in fifty ended in another state."}}, "run_times": {"relaxation_and_ground_state": ["The learned potential PET-MAD, first guess at the structure, which DFT may not use (7 atoms): 10 s on 4 vCPUs (Intel Xeon).", "Our DFT code, r²SCAN+rVV10 single point, 2 runs (7 atoms, 32 k-points): 12 s and 13 s (spin-polarised) on 4 vCPUs (Intel Xeon).", "Our DFT code, r²SCAN+rVV10 relaxation (7 atoms, 32 k-points, 7 steps): 30 s on 4 vCPUs (Intel Xeon).", "Our DFT code, r²SCAN+rVV10 relaxation (7 atoms, 147 k-points, 6 steps): 12 s on 16 vCPUs (Intel Xeon).", "Our DFT code, r²SCAN+rVV10 single point with band energies, 2 runs (7 atoms, 32 k-points): 16 s (bands at 40 k-points) and 16 s (bands at 18 k-points) on 4 vCPUs (Intel Xeon).", "Our DFT code, r²SCAN+rVV10+SOC single point with band energies, 2 runs (7 atoms, 32 k-points): 9 s (bands at 10 k-points) and 12 s (with a search for the band edges over many further k-points) on 16 vCPUs (Intel Xeon).", "Together these used 15 vCPU-minutes."]}}